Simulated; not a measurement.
{"formula": "ScNi2Pd", "space_group": "P4/mmm", "property": "Bader charges", "method": {"name": "r²SCAN, with Bader's analysis of the density", "program": "our DFT code", "known_error": "In our tests on over 100 crystals, our DFT code's and VASP's mean charges of an element differed by 0.01 e in the median, and by about 0.3 e at most, in perchlorates, where our DFT code's match a calculation with all the electrons."}, "notes": ["A Bader charge is not an oxidation state: in a salt it's usually smaller, and in an alloy it also counts how the atoms share the space.", "Our own script averages the atoms' charges, and gives any maximum of the density on a bond between two like atoms of a non-metal or metalloid to those atoms.", "Electrons between the atoms, as in an electride, count as an atom's unless the density has a maximum there."], "caution": "The crystal's structure or ground state is in some doubt; see the notes after the results.", "structure": {"cell": {"a": 3.788, "c": 3.774}, "sites": [["Sc", "1a", 0, 0, 0], ["Ni", "2e", 0, 0.5, 0.5], ["Pd", "1c", 0.5, 0.5, 0]], "relaxed_in": "r²SCAN", "starting_structure": "a calculated one from the Alexandria database"}, "values": {"mean_charges_e": {"Sc": 1.56, "Ni": -0.37, "Pd": -0.83}, "mean_basin_volumes_Å3": {"Sc": 9.5, "Ni": 13.5, "Pd": 17.6}}, "ground_state": {"method": "r²SCAN", "program": "our DFT code", "energy_above_hull_meV_per_atom": 54, "magnetic_order": "ferromagnetic"}, "notes_on_the_results": {"notes": ["The remaining notes are on the crystal's structure and ground state.", "DFT often gives a metal weak moments that the real one lacks, so this one's may not be real."]}, "run_times": {"this_property": ["Our DFT code, r²SCAN single point with Bader charges (4 atoms, 3,920 k-points, spin-polarised): 95 s on 4 vCPUs (AMD EPYC)."]}}